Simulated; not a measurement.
{"property": "charge levels of a point defect", "host": "bulk 2H-WSe₂", "formula": "WSe2", "space_group": "P6_3/mmc", "defect": "Ta on a site of W", "symbol": "Ta_W", "method": "The defects' values and the gaps are calculated by DFT, and not measured. The main ones are the hybrid HSE06's, with r²SCAN's beside them where those were obtained. The program is the DFT code, a plane-wave PAW code, at 420 eV, with one mean-value k-point in each supercell. In every functional the cell is held at the measured lattice, and the host's sites and the distances between them are r²SCAN's. At each charge r²SCAN relaxed many starts in the small cell (sites, bonds made or broken, spins and random moves), and the best of those in the main cell. HSE06 then relaxed the best few at the charges that might be stable, with further starts where a carrier might settle on one atom. Charged cells have Kumagai and Oba's correction (Phys. Rev. B 89, 195205), by our own code, with the static permittivity. Band edges are the perfect crystal's in the same functional, a hybrid's from a coarse mesh plus r²SCAN's change to a fine one, and they aren't shifted to the measured gap. As a check of the size, r²SCAN's lowest structures were relaxed again in the large cell. There is no spin–orbit coupling, dispersion term or vibrational energy. Each run's spin is collinear and fixed. Open shells with no net spin were tried only on dangling bonds in a covalent crystal, or where some moments had turned over by themselves. Holes on separate anions were mostly tried only with parallel spins, so their net spin is undecided.", "known_error": "Against 60 measured levels of pairs, most of them in Si and none a deep one in an oxide, this method's HSE06 missed by 0.09 eV on average and by at most 0.42, so close levels or spins may be in the wrong order, and 14 of the 60 came out metastable or at or beyond a band's edge. Against 18 measured binding energies HSE06 missed by 0.21 eV on average and by at most 0.74, nearly always binding too strongly. Other functionals' values weren't checked against measurements. Levels in wide-gap oxides and nitrides are probably less sure, since they move with the share of exact exchange. The large cell moved about 95% of r²SCAN's levels and bindings by 0.09 eV or less, though it tends to move a layered host's further. Searching 61 defects again, with three times the random moves, found a lower state in HSE06 for 5 of them, by 0.2 to 0.5 eV, and at 7 of 183 stable charges.", "definitions": "Each charge has the lowest sites, shape and spin that were found for it, so a level may join states on unlike sites. Levels are thermodynamic. Stable charges, structures and unlabelled values are HSE06's. A level at or just beyond an edge is of a localised state, and may lie inside the real gap, above all where HSE06's is too narrow. Another functional's values are for the same charges, from its own valence band, and may lie outside its own gap. They're left out where no such state was obtained in it, or its lowest isn't counted. A state isn't counted if a carrier has over 30% of its weight spread on the far half of the atoms, so shallow, hydrogen-like levels are missing, and such a donor or acceptor shows as charged across the gap. Nor is one in which the host breaks down at an extreme charge, by joining its anions with more holes than the parts bring or by further atoms leaving their sites, though most that have a milder charge's shape do count, as do most pairs with v_O at +2. Such states weren't searched in full. A state's energy is its cell's less the perfect cell's, with its electrons exchanged at the valence band's top and no reservoir for its atoms. Its nearest atoms are in Å from its middle. An atom's moment is the spin in its share of the cell, which can be a neighbour's dangling bond's. A small v is a vacancy.", "notes_with_values_in_HSE06_unless_they_name_another_method": ["Some of these results are doubtful; see the notes after them."], "band_gap_eV": {"HSE06": 1.45, "r2SCAN": 1.1}, "stable_charges_in_HSE06": [-1], "charge_transition_levels": [], "states": [{"method": "HSE06", "charge": -1, "stable_for_fermi_levels_eV": [0.0, 1.45], "net_spin_μB": 0, "structure": "One Ta lies on a 6-fold site of W, with 6 Se at 2.55 Å.", "energy_eV": {"HSE06": 452.304}, "of_which_Kumagai_Oba_correction_eV": 0.137, "nearest_atoms": ["Ta 0.00 0.00 0.00", "Se 0.00 -1.93 1.67", "Se -1.67 0.96 1.67", "Se 0.00 -1.93 -1.67", "Se -1.67 0.96 -1.67", "Se 1.67 0.96 -1.67", "Se 1.67 0.96 1.67", "W 1.65 -2.86 0.00", "W -1.65 2.86 0.00", "W 3.30 0.00 0.00", "W 1.65 2.86 0.00", "W -1.65 -2.86 0.00", "W -3.30 0.00 0.00"]}], "search": {"charges_tried": [-3, -2, -1, 0, 1, 2, 3], "r2SCAN_relaxations_in_the_small_cell": 319, "r2SCAN_relaxations_in_the_main_cell": 7, "HSE06_relaxations": 3}, "host_crystal": {"lattice": "measured (Schutte et al., Journal of Solid State Chemistry, 1987, doi:10.1016/0022-4596(87)90057-0), with the atoms relaxed in r²SCAN", "primitive_cell_Å": ["3.2820 0.0000 0.0000", "-1.6410 2.8423 0.0000", "0.0000 0.0000 12.9600"], "atoms_Å": ["W 0.0000 1.8949 3.2400", "W 1.6410 0.9474 9.7200", "Se 0.0000 1.8949 8.0526", "Se 1.6410 0.9474 4.9074", "Se 1.6410 0.9474 1.5726", "Se 0.0000 1.8949 11.3874"], "static_permittivity_in_r2SCAN_xx_yy_zz": [14.7, 14.7, 6.8], "supercells": {"small": {"atoms": 72, "nearest_image_Å": 11.4}, "main": {"atoms": 120, "nearest_image_Å": 13.1, "matrix": [[0, -4, 0], [1, 0, 1], [-5, -3, 0]], "k_point": [0.23, 0.27, 0.25]}, "large": {"atoms": 240, "nearest_image_Å": 18.3}}}, "notes_on_the_results": {"notes_with_values_in_HSE06_unless_they_name_another_method": ["Ta_W(0) has a state whose carrier is too diffuse for this cell (31% of it is on the far half of the atoms), which isn't counted. As the cell gives it, it would be stable by up to 0.09 eV, so a level near that band may be missing."]}, "run_times": ["search of many r²SCAN relaxations, four at a time, in the small cell, 7 runs (72 atoms): 885 to 4,628 s each on 16 vCPUs (AMD EPYC).", "r²SCAN relaxation, in the main cell, 8 runs: 88 to 267 s each on 8 vCPUs (AMD EPYC).", "HSE06 band edges, in the primitive cell (6 atoms): 15 s on 32 vCPUs (AMD EPYC).", "r²SCAN band edges, in the primitive cell, 2 runs (6 atoms): 6 to 10 s each on 32 vCPUs (AMD EPYC).", "HSE06 relaxation, in the main cell, 4 runs: 8 to 16 s each on one H100.", "r²SCAN relaxation, in the large cell, 4 runs: 6 to 12 s each on one H100."]}